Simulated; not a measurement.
{"property": "binding energies and charge levels of a defect pair", "host": "quartz-type GeO₂", "formula": "GeO2", "space_group": "P3_121", "defect": "F on a site of O next to Si on a site of Ge", "symbol": "F_O–Si_Ge", "method": "The defects' values and the gaps are calculated by DFT, and not measured. The main ones are the hybrid HSE06's, with PBE0's and r²SCAN's beside them where those were obtained. The program is the DFT code, a plane-wave PAW code, at 420 eV, with one mean-value k-point in each supercell. In every functional the cell is held at r²SCAN's lattice, and the host's sites and the distances between them are r²SCAN's. At each charge r²SCAN relaxed many starts in the small cell (sites, bonds made or broken, spins and random moves), and the best of those in the main cell. HSE06 then relaxed the best few at the charges that might be stable, with further starts where a carrier might settle on one atom. PBE0, whose gap is wider, relaxed HSE06's lowest states again. Charged cells have Kumagai and Oba's correction (Phys. Rev. B 89, 195205), by our own code, with the static permittivity. Band edges are the perfect crystal's in the same functional, a hybrid's from a coarse mesh plus r²SCAN's change to a fine one, and they aren't shifted to the measured gap. As a check of the size, r²SCAN's lowest structures were relaxed again in the large cell. There is no spin–orbit coupling, dispersion term or vibrational energy. Each run's spin is collinear and fixed. Open shells with no net spin were tried only on dangling bonds in a covalent crystal, or where some moments had turned over by themselves. Holes on separate anions were mostly tried only with parallel spins, so their net spin is undecided.", "known_error": "Against 60 measured levels of pairs, most of them in Si and none a deep one in an oxide, this method's HSE06 missed by 0.09 eV on average and by at most 0.42, so close levels or spins may be in the wrong order, and 14 of the 60 came out metastable or at or beyond a band's edge. Against 18 measured binding energies HSE06 missed by 0.21 eV on average and by at most 0.74, nearly always binding too strongly. Other functionals' values weren't checked against measurements. Levels in wide-gap oxides and nitrides are probably less sure, since they move with the share of exact exchange. The large cell moved about 95% of r²SCAN's levels and bindings by 0.09 eV or less, though it tends to move a layered host's further. Searching 61 defects again, with three times the random moves, found a lower state in HSE06 for 5 of them, by 0.2 to 0.5 eV, and at 7 of 183 stable charges.", "definitions": "The two parts are nearest neighbours of their kinds of site, except where an atom has left its site and joins them, and an interstitial lies beside its partner or on an atom beside it. A binding energy is the separate parts' energy less the pair's, so it's positive where they attract. At a fixed charge the parts share it in the cheapest way that their counted states allow, which may leave a hole (h⁺) or an electron (e⁻) to the crystal. At a given Fermi level each has its own stable charge, and electrons come and go at that level. A neutral defect is the lowest of its neutral state and its charged ones with their carriers given to the crystal, at the band's edge or self-trapped. Each charge has the lowest sites, shape and spin that were found for it, so a level may join states on unlike sites. Levels are thermodynamic. Stable charges, structures and unlabelled values are HSE06's. A level at or just beyond an edge is of a localised state, and may lie inside the real gap, above all where HSE06's is too narrow. Another functional's values are for the same charges, from its own valence band, and may lie outside its own gap. They're left out where no such state was obtained in it, or its lowest isn't counted. A state isn't counted if a carrier has over 30% of its weight spread on the far half of the atoms, so shallow, hydrogen-like levels are missing, and such a donor or acceptor shows as charged across the gap. Nor is one in which the host breaks down at an extreme charge, by joining its anions with more holes than the parts bring or by further atoms leaving their sites, though most that have a milder charge's shape do count, as do most pairs with v_O at +2. Such states weren't searched in full. A state's energy is its cell's less the perfect cell's, with its electrons exchanged at the valence band's top and no reservoir for its atoms. Its nearest atoms are in Å from its middle. An atom's moment is the spin in its share of the cell, which can be a neighbour's dangling bond's. A small v is a vacancy.", "notes_with_values_in_HSE06_unless_they_name_another_method": ["Some of these results are doubtful; see the notes after them."], "band_gap_eV": {"HSE06": 5.47, "PBE0": 6.21, "r2SCAN": 4.22}, "binding_energies": {"at_fixed_charge": [{"reaction": "F_O(+1) + Si_Ge(0) → F_O–Si_Ge(+1)", "binding_eV": {"HSE06": 0.08, "PBE0": 0.08, "r2SCAN": 0.08, "r2SCAN_in_the_large_cell": 0.09}}, {"reaction": "F_O(-1) + Si_Ge(0) → F_O–Si_Ge(-1)", "binding_eV": {"HSE06": -0.34, "PBE0": -0.34, "r2SCAN": -0.38, "r2SCAN_in_the_large_cell": -0.37}}], "by_fermi_level_in_HSE06": [{"fermi_level": "the host's own trapped hole's", "reaction": "F_O(+1) + Si_Ge(0) → F_O–Si_Ge(+1)", "binding_eV": {"HSE06": 0.08}}, {"fermi_level": "mid-gap", "reaction": "F_O(+1) + Si_Ge(0) → F_O–Si_Ge(+1)", "binding_eV": {"HSE06": 0.08}}, {"fermi_level": "the conduction band's bottom", "reaction": "F_O(-1) + Si_Ge(0) → F_O–Si_Ge(-1)", "binding_eV": {"HSE06": -0.34}}], "between_neutral_defects_in_HSE06": {"binding_eV": {"HSE06": 0.14}, "with_their_carriers_in_the_crystal": []}}, "stable_charges_in_HSE06": [1, -1], "charge_transition_levels": [{"transition": "(+1/-1)", "above_valence_band_eV": {"HSE06": 4.46, "PBE0": 4.85, "r2SCAN": 3.53, "r2SCAN_in_the_large_cell": 3.52}, "below_conduction_band_in_HSE06_eV": 1.01}], "levels_of_metastable_charges_between": [{"transition": "(+1/0)", "above_valence_band_eV": {"HSE06": 4.63, "r2SCAN": 3.64}, "below_conduction_band_in_HSE06_eV": 0.83}, {"transition": "(0/-1)", "above_valence_band_eV": {"HSE06": 4.28, "r2SCAN": 3.42}, "below_conduction_band_in_HSE06_eV": 1.18}], "parts_alone": {"F_O": {"stable_charges_in_HSE06": [1, -1], "charge_transition_levels": [{"transition": "(+1/-1)", "above_valence_band_eV": {"HSE06": 4.24, "PBE0": 4.64, "r2SCAN": 3.3, "r2SCAN_in_the_large_cell": 3.29}, "below_conduction_band_in_HSE06_eV": 1.22}], "levels_of_metastable_charges_between": [{"transition": "(+1/0)", "above_valence_band_eV": {"HSE06": 4.69, "PBE0": 5.09, "r2SCAN": 3.69, "r2SCAN_in_the_large_cell": 3.67}, "below_conduction_band_in_HSE06_eV": 0.78}, {"transition": "(0/-1)", "above_valence_band_eV": {"HSE06": 3.8, "PBE0": 4.19, "r2SCAN": 2.91, "r2SCAN_in_the_large_cell": 2.91}, "below_conduction_band_in_HSE06_eV": 1.67}]}, "Si_Ge": {"stable_charges_in_HSE06": [0], "charge_transition_levels": []}}, "states": [{"method": "HSE06", "charge": 1, "stable_for_fermi_levels_eV": [0.0, 4.46], "net_spin_μB": 0, "structure": "One F lies on a 2-fold site of O, with 1 Si at 1.58 Å, 8 O at 2.54 to 3.24 Å and 1 Ge at 3.21 Å. One Ge lies between the sites, with 4 O at 1.70 to 1.94 Å. One Si lies on a 4-fold site of Ge, with 1 F at 1.58 Å and 3 O at 1.61 Å. A 4-fold site of Ge is empty, 1.94 Å from the F, 1.28 Å from the Ge and 3.25 Å from the Si.", "energy_eV": {"HSE06": 3411.96}, "of_which_Kumagai_Oba_correction_eV": 0.213, "nearest_atoms": ["F -0.38 0.47 0.84", "Ge 1.55 -0.53 -1.52", "Si -1.87 0.22 1.31", "O -2.48 1.62 1.83", "O -1.91 -0.82 2.54", "O -2.63 -0.34 0.01", "O 2.51 -0.59 -0.13", "O 0.39 -1.79 -1.47", "O 0.78 0.90 -2.08", "O 2.92 -0.80 -2.87"], "next_state_found": {"method": "HSE06", "higher_by_eV": {"HSE06": 0.17}, "net_spin_μB": 0, "structure": "One F lies on a 2-fold site of O, with 1 Si at 1.70 Å, 1 Ge at 2.00 Å and 1 O at 2.52 Å. One Si lies on a 4-fold site of Ge, with 3 O at 1.59 to 1.60 Å and 1 F at 1.70 Å. Those two atoms are 1.70 Å apart."}}, {"method": "HSE06", "charge": 0, "stable_for_fermi_levels_eV": null, "net_spin_μB": 1, "structure": "One Si lies on a 4-fold site of Ge, with 1 F at 1.59 Å and 3 O at 1.60 to 1.62 Å. One F lies 0.65 Å from a 2-fold site of O, with 1 Si at 1.59 Å, 4 O at 2.48 to 2.80 Å and 1 Ge at 2.55 Å. Those two atoms are 1.59 Å apart. Its largest moments, in μB, are 0.50 on Ge and 0.10 on F.", "energy_eV": {"HSE06": 3416.592}, "of_which_Kumagai_Oba_correction_eV": 0}, {"method": "HSE06", "charge": -1, "stable_for_fermi_levels_eV": [4.46, 5.47], "net_spin_μB": 0, "structure": "One F lies between the sites, with 1 Si at 1.82 Å, 6 O at 2.31 to 2.92 Å and 3 Ge at 2.49 to 2.91 Å. One Si lies on a 4-fold site of Ge, with 4 O at 1.65 to 1.73 Å and 1 F at 1.82 Å. A 2-fold site of O is empty, 1.53 Å from the F and 3.25 Å from the Si. Those two atoms are 1.82 Å apart. Of the host's other atoms, these have drawn together: Ge–Ge from 3.16 to 2.47 Å.", "energy_eV": {"HSE06": 3420.875}, "of_which_Kumagai_Oba_correction_eV": 0.3, "nearest_atoms": ["F -0.11 -0.17 -0.21", "Si -1.07 0.36 1.24", "Ge 1.40 0.58 -2.19", "Ge 2.08 -1.27 -0.70", "O 0.37 0.20 2.02", "O -2.02 -0.98 0.99", "O -1.46 1.70 0.34", "O -1.90 0.91 2.65", "O 0.71 2.11 -1.70"], "next_state_found": {"method": "HSE06", "higher_by_eV": {"HSE06": 0.43}, "net_spin_μB": 0, "structure": "One Si lies 0.31 Å from a 4-fold site of Ge, with 1 F at 1.59 Å and 3 O at 1.61 to 1.63 Å. One F lies between the sites, with 1 Si at 1.59 Å, 6 O at 2.41 to 2.94 Å and 2 Ge at 2.74 to 3.10 Å. A 2-fold site of O is empty, 1.93 Å from the Si and 1.15 Å from the F. Those two atoms are 1.59 Å apart."}}, {"method": "HSE06", "charge": -2, "stable_for_fermi_levels_eV": null, "net_spin_μB": 1, "structure": "One F lies between the sites, with 1 Si at 1.73 Å, 5 O at 2.34 to 3.02 Å and 4 Ge at 2.74 to 2.90 Å. One Si lies on a 4-fold site of Ge, with 4 O at 1.67 to 1.74 Å and 1 F at 1.73 Å. A 2-fold site of O is empty, 1.71 Å from the F and 3.22 Å from the Si. Those two atoms are 1.73 Å apart. Its largest moments, in μB, are 0.29 on Ge and 0.25 on Ge.", "energy_eV": {"HSE06": 3427.413}, "of_which_Kumagai_Oba_correction_eV": 1.09}], "search": {"charges_tried": [-3, -2, -1, 0, 1], "r2SCAN_relaxations_in_the_small_cell": 279, "r2SCAN_relaxations_in_the_main_cell": 33, "HSE06_relaxations": 17}, "host_crystal": {"lattice": "relaxed in r²SCAN", "primitive_cell_Å": ["4.9865 0.0000 0.0000", "-2.4932 4.3184 0.0000", "0.0000 0.0000 5.6772"], "atoms_Å": ["Ge 2.2495 0.0000 1.8924", "Ge -1.1247 1.9481 3.7848", "Ge 1.3685 2.3703 0.0000", "O -1.2737 3.0090 2.4028", "O 0.5242 1.7109 4.2952", "O 0.7495 3.9169 0.5104", "O 3.2427 0.4015 3.2744", "O 1.2196 1.3094 1.3820", "O 3.0174 2.6075 5.1668"], "static_permittivity_in_r2SCAN_xx_yy_zz": [5.9, 5.9, 6.0], "supercells": {"small": {"atoms": 72, "nearest_image_Å": 10.3}, "main": {"atoms": 126, "nearest_image_Å": 12.4, "matrix": [[0, 1, -2], [2, -1, 0], [-3, -2, 0]], "k_point": [0.23, 0.353, -0.208]}, "large": {"atoms": 270, "nearest_image_Å": 16}}}, "notes_on_the_results": {"notes_with_values_in_HSE06_unless_they_name_another_method": ["F_O–Si_Ge(-1) has rearranged so that its parts' sites are 3.42 Å apart, against 1.74 Å for the nearest such sites, so its binding and levels aren't those of a plain pair on nearest sites. One on neighbouring sites was 0.43 eV higher.", "In HSE06 the host traps a hole by itself, 0.03 eV from the band's edge, so a further one that a defect holds no more than 0.05 eV deeper isn't counted."]}, "run_times": ["search of many r²SCAN relaxations, four at a time, in the small cell, 8 runs (72 atoms): 696 to 1,848 s each on 16 vCPUs (AMD EPYC).", "r²SCAN relaxation, in the main cell, 34 runs: 32 to 254 s each on 8 vCPUs (AMD EPYC, Intel Xeon).", "HSE06 band edges, in the primitive cell (9 atoms): 16 s on 32 vCPUs (AMD EPYC).", "r²SCAN band edges, in the primitive cell, 2 runs (9 atoms): 5 to 15 s each on 32 vCPUs (AMD EPYC).", "HSE06 relaxation, in the main cell, 18 runs: 5 to 17 s each on one H100.", "r²SCAN relaxation, in the large cell, 3 runs: 4 to 6 s each on one H100.", "PBE0 relaxation, in the main cell, 3 runs: 5 to 6 s each on one H100.", "PBE0 band edges, in the primitive cell (9 atoms): 15 s on 32 vCPUs (AMD EPYC)."]}